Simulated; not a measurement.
{"formula": "Co2(AsO4)Cl", "space_group": "P2_1/m", "property": "infrared spectrum", "method": {"name": "r²SCAN+U (U = 2.3 eV on Co), from the harmonic vibrations at Γ and the Born charges, with those charges from Berry phases, and with the electronic permittivity in HSE06", "program": "dft", "known_error": "In our tests of r²SCAN on 200 measured infrared and Raman lines of 41 crystals, half of the frequencies were within 1.6% and nine in ten within 7%, soft ones worst, but no intensity was compared with a measurement; none of those tests was on a magnet."}, "notes": ["In our tests HSE06's electronic permittivity was 5% below the measured one in MnO, and 7 to 25% below PBEsol+U's in four oxides.", "By symmetry, the optical modes are 13Ag + 8Bg, seen in Raman spectra alone; and 10Au + 14Bu, seen in infrared spectra alone.", "Only a few kinds of bond are examined in naming a mode's motion, so it may also stretch others.", "The lines are at their harmonic, transverse frequencies. Stability away from Γ wasn't calculated. Intensities are areas, averaged over directions and for a mole of the formula as it's written. A relative one has the largest as 100, and is null where symmetry forbids the line. Brackets give the direction of the field that is absorbed. Only the main shares of the kinetic energy are given.", "The remaining notes are on the crystal's structure and ground state.", "In our tests on oxides, the gap in r²SCAN with a U missed measured ones by 0.5 eV on average, and was about as often too wide as too narrow.", "r²SCAN+U can choose the wrong magnetic order, or give one to a crystal that really has none."], "caution": "Some of these results are doubtful; see the notes after them.", "structure": {"cell": {"a": 4.979, "b": 6.672, "c": 6.791, "beta": 90.77}, "sites": [["Co", "2a", 0, 0, 0], ["Co", "2e", 0.3485, 0.25, 0.2649], ["As", "2e", 0.4928, 0.25, 0.7622], ["O", "2e", 0.2451, 0.25, 0.9396], ["O", "2e", 0.33, 0.25, 0.5494], ["O", "4f", 0.3079, 0.5468, 0.1989], ["Cl", "2e", 0.8352, 0.25, 0.2424]], "relaxed_in": "r²SCAN+U (U = 2.3 eV on Co)", "starting_structure": "a measured one from the Crystallography Open Database"}, "values": {"infrared_active_lines": 24, "strongest_line_cm-1": 784, "its_intensity_km_per_mol": 758, "total_intensity_km_per_mol": 4125, "highest_polar_longitudinal_frequency_cm-1": 986, "lines": [{"frequency_cm-1": 102, "symmetry": "Ag", "relative_intensity": null, "raman_active": true, "kinetic_energy": "Co 64%, O 20%"}, {"frequency_cm-1": 117, "symmetry": "Au (∥ b)", "relative_intensity": 0, "raman_active": false, "kinetic_energy": "Co 74%"}, {"frequency_cm-1": 118, "symmetry": "Bg", "relative_intensity": null, "raman_active": true, "kinetic_energy": "O 39%, Co 27%, As 25%"}, {"frequency_cm-1": 125, "symmetry": "Ag", "relative_intensity": null, "raman_active": true, "kinetic_energy": "O 31%, As 30%, Cl 28%", "motion": "shifts AsO₄ groups"}, {"frequency_cm-1": 129, "symmetry": "Bu (⊥ b)", "relative_intensity": 0, "raman_active": false, "kinetic_energy": "Co 69%, Cl 20%"}, {"frequency_cm-1": 129, "symmetry": "Bg", "relative_intensity": null, "raman_active": true, "kinetic_energy": "O 66%, Co 31%", "motion": "turns AsO₄ groups"}, {"frequency_cm-1": 145, "symmetry": "Au (∥ b)", "relative_intensity": 1, "raman_active": false, "kinetic_energy": "Co 79%"}, {"frequency_cm-1": 151, "symmetry": "Ag", "relative_intensity": null, "raman_active": true, "kinetic_energy": "Co 48%, As 24%, O 22%"}, {"frequency_cm-1": 155, "symmetry": "Au (∥ b)", "relative_intensity": 2, "raman_active": false, "kinetic_energy": "O 41%, Co 38%"}, {"frequency_cm-1": 166, "symmetry": "Bg", "relative_intensity": null, "raman_active": true, "kinetic_energy": "Cl 80%, O 18%"}, {"frequency_cm-1": 171, "symmetry": "Bu (⊥ b)", "relative_intensity": 0, "raman_active": false, "kinetic_energy": "Co 43%, O 27%, Cl 23%"}, {"frequency_cm-1": 174, "symmetry": "Ag", "relative_intensity": null, "raman_active": true, "kinetic_energy": "Cl 36%, O 28%, Co 19%"}, {"frequency_cm-1": 183, "symmetry": "Bu (⊥ b)", "relative_intensity": 3, "raman_active": false, "kinetic_energy": "Co 55%, Cl 25%"}, {"frequency_cm-1": 191, "symmetry": "Au (∥ b)", "relative_intensity": 15, "raman_active": false, "kinetic_energy": "Co 37%, Cl 33%, O 28%"}, {"frequency_cm-1": 198, "symmetry": "Ag", "relative_intensity": null, "raman_active": true, "kinetic_energy": "O 41%, Cl 35%, As 23%"}, {"frequency_cm-1": 217, "symmetry": "Bg", "relative_intensity": null, "raman_active": true, "kinetic_energy": "O 70%, As 19%"}, {"frequency_cm-1": 223, "symmetry": "Bu (⊥ b)", "relative_intensity": 10, "raman_active": false, "kinetic_energy": "Co 51%, Cl 21%, O 20%"}, {"frequency_cm-1": 223, "symmetry": "Au (∥ b)", "relative_intensity": 0, "raman_active": false, "kinetic_energy": "Co 66%, Cl 20%"}, {"frequency_cm-1": 239, "symmetry": "Au (∥ b)", "relative_intensity": 1, "raman_active": false, "kinetic_energy": "O 92%", "motion": "turns AsO₄ groups"}, {"frequency_cm-1": 242, "symmetry": "Bu (⊥ b)", "relative_intensity": 36, "raman_active": false, "kinetic_energy": "Co 51%, Cl 25%, O 20%"}, {"frequency_cm-1": 244, "symmetry": "Bu (⊥ b)", "relative_intensity": 5, "raman_active": false, "kinetic_energy": "Co 65%, O 22%"}, {"frequency_cm-1": 259, "symmetry": "Ag", "relative_intensity": null, "raman_active": true, "kinetic_energy": "Cl 74%, Co 19%"}, {"frequency_cm-1": 278, "symmetry": "Bu (⊥ b)", "relative_intensity": 9, "raman_active": false, "kinetic_energy": "Cl 39%, O 31%, Co 25%"}, {"frequency_cm-1": 284, "symmetry": "Ag", "relative_intensity": null, "raman_active": true, "kinetic_energy": "O 44%, Co 29%, As 17%", "motion": "stretches Co–O"}, {"frequency_cm-1": 290, "symmetry": "Bu (⊥ b)", "relative_intensity": 22, "raman_active": false, "kinetic_energy": "O 46%, Co 30%, Cl 21%", "motion": "stretches Co–O"}, {"frequency_cm-1": 297, "symmetry": "Au (∥ b)", "relative_intensity": 17, "raman_active": false, "kinetic_energy": "Co 48%, O 27%, As 25%", "motion": "stretches Co–O"}, {"frequency_cm-1": 309, "symmetry": "Bg", "relative_intensity": null, "raman_active": true, "kinetic_energy": "O 38%, Co 36%, As 26%", "motion": "stretches Co–O"}, {"frequency_cm-1": 360, "symmetry": "Bu (⊥ b)", "relative_intensity": 12, "raman_active": false, "kinetic_energy": "O 51%, As 31%, Co 19%", "motion": "bends AsO₄ groups"}, {"frequency_cm-1": 371, "symmetry": "Ag", "relative_intensity": null, "raman_active": true, "kinetic_energy": "O 77%, As 23%", "motion": "bends AsO₄ groups"}, {"frequency_cm-1": 403, "symmetry": "Au (∥ b)", "relative_intensity": 0, "raman_active": false, "kinetic_energy": "O 92%", "motion": "stretches Co–O"}, {"frequency_cm-1": 412, "symmetry": "Bu (⊥ b)", "relative_intensity": 10, "raman_active": false, "kinetic_energy": "O 80%", "motion": "bends AsO₄ groups"}, {"frequency_cm-1": 416, "symmetry": "Bg", "relative_intensity": null, "raman_active": true, "kinetic_energy": "O 91%", "motion": "bends AsO₄ groups"}, {"frequency_cm-1": 422, "symmetry": "Ag", "relative_intensity": null, "raman_active": true, "kinetic_energy": "O 82%", "motion": "bends AsO₄ groups"}, {"frequency_cm-1": 465, "symmetry": "Bg", "relative_intensity": null, "raman_active": true, "kinetic_energy": "O 96%", "motion": "bends AsO₄ groups"}, {"frequency_cm-1": 467, "symmetry": "Au (∥ b)", "relative_intensity": 53, "raman_active": false, "kinetic_energy": "O 78%", "motion": "bends AsO₄ groups"}, {"frequency_cm-1": 486, "symmetry": "Ag", "relative_intensity": null, "raman_active": true, "kinetic_energy": "O 87%", "motion": "bends AsO₄ groups"}, {"frequency_cm-1": 486, "symmetry": "Bu (⊥ b)", "relative_intensity": 55, "raman_active": false, "kinetic_energy": "O 83%", "motion": "bends AsO₄ groups"}, {"frequency_cm-1": 702, "symmetry": "Ag", "relative_intensity": null, "raman_active": true, "kinetic_energy": "O 84%, As 15%", "motion": "stretches As–O antisymmetrically"}, {"frequency_cm-1": 721, "symmetry": "Bu (⊥ b)", "relative_intensity": 75, "raman_active": false, "kinetic_energy": "O 87%", "motion": "stretches As–O antisymmetrically"}, {"frequency_cm-1": 784, "symmetry": "Au (∥ b)", "relative_intensity": 100, "raman_active": false, "kinetic_energy": "O 84%, As 16%", "motion": "stretches As–O antisymmetrically"}, {"frequency_cm-1": 792, "symmetry": "Bg", "relative_intensity": null, "raman_active": true, "kinetic_energy": "O 83%, As 17%", "motion": "stretches As–O antisymmetrically"}, {"frequency_cm-1": 814, "symmetry": "Ag", "relative_intensity": null, "raman_active": true, "kinetic_energy": "O 94%", "motion": "stretches As–O"}, {"frequency_cm-1": 827, "symmetry": "Bu (⊥ b)", "relative_intensity": 32, "raman_active": false, "kinetic_energy": "O 93%", "motion": "stretches As–O"}, {"frequency_cm-1": 920, "symmetry": "Ag", "relative_intensity": null, "raman_active": true, "kinetic_energy": "O 87%", "motion": "stretches As–O"}, {"frequency_cm-1": 933, "symmetry": "Bu (⊥ b)", "relative_intensity": 84, "raman_active": false, "kinetic_energy": "O 86%", "motion": "stretches As–O antisymmetrically"}]}, "ground_state": {"method": "r²SCAN+U", "program": "dft", "energy_above_hull_meV_per_atom": 0, "magnetic_order": "antiferromagnetic"}, "notes_on_the_results": {"notes": ["The second strongest line, at 933 cm⁻¹, is 84% as strong as the strongest, so a small error could make them change places.", "The Born charges, as means over directions and each element's atoms, are 2.33 for Co, 3.76 for As, −1.85 for O and −1.02 for Cl. A line's dipole needn't follow from the mean Born charges, since their principal values run from 1.74 to 2.76 for Co, from −3.10 to −1.04 for O and from −1.50 to −0.68 for Cl."]}, "run_times": {"this_property": ["r²SCAN+U finite-difference Γ-point phonons with their ground state (32 atoms, 24 k-points, spin-polarised): 25 min on 16 vCPUs (AMD EPYC).", "r²SCAN+U single point with Berry-phase polarisation, 30 runs (32 atoms, 36 k-points, spin-polarised): 30 to 85 s each on 16 vCPUs, summing to 27 min.", "HSE06 single point (32 atoms, 8 k-points, spin-polarised): 7.1 min on 16 vCPUs (AMD EPYC).", "HSE06 DFPT permittivity and Born charges with their ground state (32 atoms, 8 k-points, further k-points of its own for the field's response, spin-polarised): 12 min on 32 vCPUs (AMD EPYC).", "Together these used 22 vCPU-hours."]}}